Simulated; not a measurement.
{"formula": "Ba3GaSb3", "space_group": "Cmce", "property": "Mössbauer parameters", "of": {"nucleus": "121Sb"}, "method": {"name": "r²SCAN+rVV10", "program": "dft", "known_error": "In our tests its isomer shifts missed 16 measured ones by 0.5 mm/s on average, and its quadrupole couplings missed 83 measured ones of various elements, three of them Sb's, by 10% in the median."}, "notes": ["The parameters are for atoms at rest. Velocities are for the γ ray of 37.13 keV. The coupling is eQVzz, for the ground level's tabulated quadrupole moment Q of −543 mb (Stone, IAEA, INDC(NDS)-0833, 2021). A site's number counts its element's sites in the structure's order.", "The isomer shift is against InSb, from the density at the nucleus by a straight line that is fitted to the measured shifts of 16 sites. In our tests that line put InSb itself at +0.47 mm/s, and not at zero. How well it ranks similar crystals hasn't been tested.", "Spin–orbit coupling is left out, which can move the gradients at and beside Sb. In our tests it moved some heavy elements' by next to nothing, and Bi's in Bi₂Se₃ by over half.", "The remaining notes are on the crystal's structure and ground state.", "The ground state's band edges weren't searched for again with spin–orbit coupling, so its gap with that may be too wide. The ground state's two gaps alone don't show whether spin–orbit coupling has inverted the bands.", "With spin–orbit coupling a gap in r²SCAN+rVV10 is usually too narrow, unless the bands are inverted, so it needn't be nearer the real one than the gap without."], "caution": "The crystal's structure or ground state is in some doubt; see the notes after the results.", "values": {"sites": {"Sb1": {"isomer_shift_mm_per_s": 0.69, "quadrupole_coupling_mm_per_s": 10.69, "Vzz_1e21_V_per_m2": -24.4, "asymmetry": 0.53, "Vzz_axis": "at 89° to its shortest bond (to Ga)"}, "Sb2": {"isomer_shift_mm_per_s": 0.81, "quadrupole_coupling_mm_per_s": -12.1, "Vzz_1e21_V_per_m2": 27.6, "asymmetry": 0.16, "Vzz_axis": "towards a neighbouring Ga"}}, "mean_isomer_shift_mm_per_s": 0.77}, "structure": {"cell": {"a": 21.174, "b": 7.173, "c": 14.106}, "sites": [["Ba", "8f", 0, 0.192, 0.1448], ["Ba", "16g", 0.1734, 0.1996, 0.8719], ["Ga", "8d", 0.4135, 0, 0], ["Sb", "8f", 0, 0.2018, 0.3975], ["Sb", "16g", 0.1597, 0.2033, 0.6205]], "relaxed_in": "r²SCAN+rVV10", "starting_structure": "a calculated one from the Alexandria database"}, "ground_state": {"method": "r²SCAN+rVV10", "program": "dft", "energy_above_hull_meV_per_atom": 0, "magnetic_order": "none"}, "notes_on_the_results": {"notes": ["By Löwdin's projections, Sb1's valence shell holds 1.50 s and 3.73 p electrons, of which the p orbital along the axis of Vzz holds 1.44 electrons, and the two across it 1.15 each on average; Sb2's valence shell holds 1.52 s and 3.87 p electrons, of which the p orbital along the axis of Vzz holds 1.06 electrons, and the two across it 1.40 each on average. These counts move charge from anions to cations, so they compare only between sites with like neighbours, and to about 0.03 electron. In our tests such counts followed large changes of a gradient, but not always those of about 10%. In a few test crystals an s electron was worth about −19 mm/s of shift, and a p electron +1.", "The remaining notes are on the crystal's structure and ground state.", "In r²SCAN+rVV10, a gap as narrow as this crystal's is often half the real one, or less."]}, "run_times": {"this_property": ["r²SCAN+rVV10 single point with electric field gradients (28 atoms, 48 k-points): 30 s on 16 vCPUs (AMD EPYC).", "r²SCAN+rVV10 single point (28 atoms, 48 k-points): 43 s on 16 vCPUs (AMD EPYC).", "Together these used 19 vCPU-minutes."]}}